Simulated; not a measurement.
{"formula": "CaAl2C2", "space_group": "P-3m1", "property": "dielectric response", "method": {"name": "r²SCAN perturbation theory, at 0 K", "program": "dft", "known_error": "In our tests against measurements, in r²SCAN, electronic permittivities of main-group and closed-shell compounds were typically 4% too high (65 crystals), and static ones under 20 were 4% off (85, mostly measured at room temperature)."}, "notes": ["In our tests on crystals that have gaps under 1.5 eV and no Pb or Bi, the electronic permittivity was up to 40% off.", "The indices and the reflectance, at normal incidence, hold well below the gap and above the vibrations, and the polarisability is by Clausius and Mossotti's relation. A single permittivity is a mean over directions, and the single index and the reflectance follow from the mean electronic permittivity. The principal indices are listed lowest first, and the birefringence is their spread.", "Tensors have x along a and y in the plane of a and b, and a Born tensor is that of the atom at its site's listed position, with a row for each direction of the field.", "The listed frequencies are harmonic, at Γ and transverse, with each degenerate set given once. Stability away from Γ wasn't calculated.", "The remaining notes are on the crystal's structure and ground state.", "The gap in r²SCAN is typically 20 to 30% too narrow, by our tests."], "caution": "Some of these results are doubtful; see the notes after them.", "structure": {"cell": {"a": 3.461, "c": 6.248}, "sites": [["Ca", "1a", 0, 0, 0], ["Al", "2d", "1/3", "2/3", 0.3651], ["C", "2d", "1/3", "2/3", 0.7108]], "relaxed_in": "r²SCAN", "starting_structure": "a calculated one from the Open Quantum Materials Database"}, "values": {"static_permittivity": 17.6, "electronic_permittivity": 7.99, "ionic_permittivity": 9.63, "refractive_index": 2.83, "principal_refractive_indices": [2.777, 2.777, 2.925], "birefringence": 0.149, "reflectance_below_the_gap": 0.228, "electronic_polarisability_Å3_per_formula_unit": 10.8, "static_permittivity_tensor": [[14.8, 0, 0], [0, 14.8, 0], [0, 0, 23.2]], "electronic_permittivity_tensor": [[7.71, 0, 0], [0, 7.71, 0], [0, 0, 8.56]], "born_charges_e": [{"site": "Ca", "mean": 2.44, "tensor": [[2.09, 0, 0], [0, 2.09, 0], [0, 0, 3.15]]}, {"site": "Al", "mean": 2.1, "tensor": [[2.25, 0, 0], [0, 2.25, 0], [0, 0, 1.8]]}, {"site": "C", "mean": -3.32, "tensor": [[-3.29, 0, 0], [0, -3.29, 0], [0, 0, -3.37]]}], "infrared_active_frequencies_cm-1": [202, 287, 515, 596], "permittivity_that_each_adds": [1.69, 3.78, 1.09, 3.07], "other_optical_frequencies_cm-1": [306, 402, 585, 588], "highest_polar_longitudinal_frequency_cm-1": 757}, "ground_state": {"method": "r²SCAN", "program": "dft", "energy_above_hull_meV_per_atom": 0, "magnetic_order": "none"}, "notes_on_the_results": {"notes": ["The k-mesh may be coarse for the vibrations. It wasn't refined further, since a small error in their forces would change the static permittivity by under 4%.", "Of the 9.63 that the ions add to the mean permittivity, 3.78 comes from the vibration at 287 cm⁻¹ (kinetic energy 56% Ca and 38% C), 3.07 from that at 596 cm⁻¹ (71% C and 29% Al) and 1.69 from that at 202 cm⁻¹ (66% Ca and 25% Al). The polar vibrations' mean frequency, weighted by what each adds and taken over inverse squares, is 310 cm⁻¹.", "The lowest optical vibration's kinetic energy is 66% Ca and 25% Al, and the highest one's 71% C and 29% Al.", "The structure's symmetry forbids piezoelectricity."]}, "run_times": {"this_property": ["r²SCAN DFPT Γ-point phonons, permittivity and Born charges with their ground state (5 atoms, 288 k-points, further k-points of its own for the field's response): 7 s on 16 vCPUs (AMD EPYC)."]}}